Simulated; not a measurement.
{"material": "amorphous Al₀.₉Y₀.₁O₁.₅ on GaN", "family": "amorphous insulators on GaN and silicon carbide", "design": {"channel": "GaN", "host": "Al", "guest": "Y", "share": 0.1, "nitrogen": 0}, "what": "one periodic stack of amorphous Al₀.₉Y₀.₁O₁.₅ and GaN(0001), with two interfaces", "formula": "Al45Ga120Y5H18N120O84", "method": "Quenched from the melt with the learned potential PET-MAD, and partly relaxed in r²SCAN with the channel's inner planes held. The barriers use this stack's line-up, HSE06 edges for the channel, and dielectric-dependent PBE0 edges for the vibrating glass. The channel is two mirrored halves, whose backs are capped with hydrogen and face each other across a gap.", "check_against_measurements": {"summary": "Barriers for holes were compared with 18 photoemission values from three groups, mostly of simple oxides on GaN. A change of insulator within one group's values was 0.63 eV off, against 1.03 eV for predicting no change, but among the metal oxides alone it was hardly better than predicting no change. Barriers for electrons failed the same check (1.6 eV off, no better than no change), and oxynitrides, the interface's own dipole and the other properties are unchecked.", "properties": {"barrier for holes": {"bar": "missed, with an error in a change of 0.63 eV, where 0.5 was allowed and predicting no change gives 1.03", "least_change_taken_as_resolved": "0.65 eV"}}, "failed": {"barrier for electrons": "an error in a change of 1.63 eV, against a bar of 0.50 and 1.60 for predicting no change"}}, "known_limit": "Against 12 measured cases on GaN and SiC, ten of this method's conduction edges were within about 0.8 eV, as often high as low. MgO's was about 3 eV too low, and that of an oxide of Al and Ti 1.5 eV too high. So a change in the barrier for electrons between insulators was no better than predicting none.", "caveats": ["By our own rule, a cell is partly crystallised if its cations' strongest Bragg peak is over half a perfect crystal's. Glassy ones have 0.15 to 0.4 of it, and some lie between.", "The hybrid's gaps of these glasses can miss those of real films by about 2 eV either way. Silica's is 9.9 eV against a measured 8.9 (Afanas'ev and Stesmans, 2000), and MgO's barriers on GaN are 2.3 eV for holes and 0.1 for electrons, against a measured 1.2 and 2.8 (Supardan and colleagues, 2019)."], "against_photoemission": "This very pair wasn't compared. In the check's Al₂O₃ on GaN, the insulator's conduction edge over the channel's valence edge is 0.13 eV above the median of 3 series of measurements (whose values span 0.8 eV), and the barrier for holes is within 0.1 eV of the median of 2 series of measurements (whose values span 0.8 eV). This design may miss by another amount.", "quench_ps": 13.8, "partly_crystallised": false, "strongest_bragg_peak_of_the_cations": 0.232, "barriers_ev": {"electrons": 2.61, "holes": 1.281}, "r2scan_gap_at_one_k_point_ev": 2.139, "largest_force_left_ev_angstrom": 0.064, "structure_from_learned_potential": {"lattice_angstrom": [[9.567, 5.524, 0.0], [-9.567, 5.524, 0.0], [0.0, 0.0, 45.573]], "sites_fractional": [["Ga", 0.0018, 0.5051, 0.6163], ["Ga", 0.1739, 0.8314, 0.6157], ["Ga", 0.0025, 0.005, 0.6137], ["Ga", 0.1737, 0.3393, 0.6136], ["Ga", 0.3326, 0.6661, 0.6145], ["Ga", 0.3323, 0.1638, 0.617], ["Ga", 0.4999, 0.5076, 0.6175], ["Ga", 0.6615, 0.8389, 0.6145], ["Ga", 0.5031, 0.0042, 0.6146], ["Ga", 0.6699, 0.3357, 0.6166], ["Ga", 0.8347, 0.6793, 0.6174], ["Ga", 0.8383, 0.1742, 0.6153], ["N", 0.1652, 0.6653, 0.6005], ["N", 0.3349, 0.0012, 0.6012], ["N", 0.1712, 0.1696, 0.601], ["N", 0.3375, 0.5027, 0.6001], ["N", 0.4952, 0.8353, 0.6004], ["N", 0.5007, 0.3366, 0.6046], ["N", 0.6663, 0.6716, 0.6019], ["N", 0.833, 0.0039, 0.6017], ["N", 0.6716, 0.1717, 0.601], ["N", 0.8332, 0.5078, 0.6036], ["N", 0.0067, 0.8375, 0.6027], ["N", 0.0049, 0.3399, 0.6013], ["Ga", 0.1663, 0.6663, 0.5583], ["Ga", 0.3333, 1.0, 0.5587], ["Ga", 0.168, 0.1671, 0.5584], ["Ga", 0.3344, 0.5006, 0.5581], ["Ga", 0.4989, 0.8334, 0.5581], ["Ga", 0.4999, 0.3339, 0.56], ["Ga", 0.6663, 0.6666, 0.5591], ["Ga", 0.8329, 0.0006, 0.5585], ["Ga", 0.6674, 0.1674, 0.5585], ["Ga", 0.8333, 0.5013, 0.5596], ["Ga", 0.001, 0.8331, 0.5591], ["Ga", 0.0007, 0.3346, 0.5585], ["N", 0.0, 0.5, 0.5446], ["N", 0.1667, 0.8333, 0.5446], ["N", 0.0, 0.0, 0.5446], ["N", 0.1667, 0.3333, 0.5446], ["N", 0.3333, 0.6667, 0.5446], ["N", 0.3333, 0.1667, 0.5446], ["N", 0.5, 0.5, 0.5446], ["N", 0.6667, 0.8333, 0.5446], ["N", 0.5, 0.0, 0.5446], ["N", 0.6667, 0.3333, 0.5446], ["N", 0.8333, 0.6667, 0.5446], ["N", 0.8333, 0.1667, 0.5446], ["Ga", 0.0, 0.5, 0.5017], ["Ga", 0.1667, 0.8333, 0.5017], ["Ga", 0.0, 0.0, 0.5017], ["Ga", 0.1667, 0.3333, 0.5017], ["Ga", 0.3333, 0.6667, 0.5017], ["Ga", 0.3333, 0.1667, 0.5017], ["Ga", 0.5, 0.5, 0.5017], ["Ga", 0.6667, 0.8333, 0.5017], ["Ga", 0.5, 0.0, 0.5017], ["Ga", 0.6667, 0.3333, 0.5017], ["Ga", 0.8333, 0.6667, 0.5017], ["Ga", 0.8333, 0.1667, 0.5017], ["N", 0.1667, 0.6667, 0.4876], ["N", 0.3333, 1.0, 0.4876], ["N", 0.1667, 0.1667, 0.4876], ["N", 0.3333, 0.5, 0.4876], ["N", 0.5, 0.8333, 0.4876], ["N", 0.5, 0.3333, 0.4876], ["N", 0.6667, 0.6667, 0.4876], ["N", 0.8333, 1.0, 0.4876], ["N", 0.6667, 0.1667, 0.4876], ["N", 0.8333, 0.5, 0.4876], ["N", 0.0, 0.8333, 0.4876], ["N", 1.0, 0.3333, 0.4876], ["Ga", 0.1667, 0.6667, 0.4447], ["Ga", 0.3333, 1.0, 0.4447], ["Ga", 0.1667, 0.1667, 0.4447], ["Ga", 0.3333, 0.5, 0.4447], ["Ga", 0.5, 0.8333, 0.4447], ["Ga", 0.5, 0.3333, 0.4447], ["Ga", 0.6667, 0.6667, 0.4447], ["Ga", 0.8333, 1.0, 0.4447], ["Ga", 0.6667, 0.1667, 0.4447], ["Ga", 0.8333, 0.5, 0.4447], ["Ga", 0.0, 0.8333, 0.4447], ["Ga", 1.0, 0.3333, 0.4447], ["N", 0.0, 0.5, 0.4306], ["N", 0.1667, 0.8333, 0.4306], ["N", 0.0, 0.0, 0.4306], ["N", 0.1667, 0.3333, 0.4306], ["N", 0.3333, 0.6667, 0.4306], ["N", 0.3333, 0.1667, 0.4306], ["N", 0.5, 0.5, 0.4306], ["N", 0.6667, 0.8333, 0.4306], ["N", 0.5, 0.0, 0.4306], ["N", 0.6667, 0.3333, 0.4306], ["N", 0.8333, 0.6667, 0.4306], ["N", 0.8333, 0.1667, 0.4306], ["Ga", 0.0, 0.5, 0.3877], ["Ga", 0.1667, 0.8333, 0.3877], ["Ga", 0.0, 0.0, 0.3877], ["Ga", 0.1667, 0.3333, 0.3877], ["Ga", 0.3333, 0.6667, 0.3877], ["Ga", 0.3333, 0.1667, 0.3877], ["Ga", 0.5, 0.5, 0.3877], ["Ga", 0.6667, 0.8333, 0.3877], ["Ga", 0.5, 0.0, 0.3877], ["Ga", 0.6667, 0.3333, 0.3877], ["Ga", 0.8333, 0.6667, 0.3877], ["Ga", 0.8333, 0.1667, 0.3877], ["N", 0.1667, 0.6667, 0.3737], ["N", 0.3333, 1.0, 0.3737], ["N", 0.1667, 0.1667, 0.3737], ["N", 0.3333, 0.5, 0.3737], ["N", 0.5, 0.8333, 0.3737], ["N", 0.5, 0.3333, 0.3737], ["N", 0.6667, 0.6667, 0.3737], ["N", 0.8333, 1.0, 0.3737], ["N", 0.6667, 0.1667, 0.3737], ["N", 0.8333, 0.5, 0.3737], ["N", 0.0, 0.8333, 0.3737], ["N", 1.0, 0.3333, 0.3737], ["H", 0.3333, 1.0, 0.3513], ["H", 0.1667, 0.1667, 0.3513], ["H", 0.3333, 0.5, 0.3513], ["H", 0.5, 0.8333, 0.3513], ["H", 0.6667, 0.6667, 0.3513], ["H", 0.6667, 0.1667, 0.3513], ["H", 0.8333, 0.5, 0.3513], ["H", 0.0, 0.8333, 0.3513], ["H", 1.0, 0.3333, 0.3513], ["Ga", 0.9969, 0.4968, 0.999], ["Ga", 0.1665, 0.8333, 0.0037], ["Ga", 0.0016, 0.0033, 0.9995], ["Ga", 0.1652, 0.338, 0.9985], ["Ga", 0.3331, 0.6667, 0.0003], ["Ga", 0.333, 0.1697, 0.9991], ["Ga", 0.5031, 0.5007, 0.008], ["Ga", 0.6709, 0.8382, 0.9974], ["Ga", 0.4992, 0.0007, 0.0019], ["Ga", 0.6689, 0.3298, 0.0006], ["Ga", 0.8357, 0.6692, 0.0003], ["Ga", 0.843, 0.1683, 0.9977], ["N", 0.1647, 0.6623, 0.0145], ["N", 0.3329, 0.0047, 0.0151], ["N", 0.1704, 0.1747, 0.0131], ["N", 0.3359, 0.5017, 0.0139], ["N", 0.5011, 0.8333, 0.0135], ["N", 0.5033, 0.3334, 0.0148], ["N", 0.669, 0.6693, 0.0138], ["N", 0.8347, 0.9999, 0.0139], ["N", 0.671, 0.1642, 0.0136], ["N", 0.8319, 0.5004, 0.0135], ["N", 0.9988, 0.8325, 0.0154], ["N", 0.0025, 0.3365, 0.0149], ["Ga", 0.1656, 0.6649, 0.0572], ["Ga", 0.3335, 0.0011, 0.0576], ["Ga", 0.1669, 0.1678, 0.0562], ["Ga", 0.3312, 0.4997, 0.0577], ["Ga", 0.5009, 0.8333, 0.0566], ["Ga", 0.5004, 0.3314, 0.058], ["Ga", 0.6693, 0.6696, 0.0576], ["Ga", 0.8337, 0.0006, 0.0563], ["Ga", 0.6686, 0.1661, 0.0567], ["Ga", 0.8339, 0.5003, 0.0567], ["Ga", 0.9996, 0.8337, 0.0575], ["Ga", 0.9998, 0.3333, 0.0568], ["N", 0.0, 0.5, 0.071], ["N", 0.1667, 0.8333, 0.071], ["N", 0.0, 0.0, 0.071], ["N", 0.1667, 0.3333, 0.071], ["N", 0.3333, 0.6667, 0.071], ["N", 0.3333, 0.1667, 0.071], ["N", 0.5, 0.5, 0.071], ["N", 0.6667, 0.8333, 0.071], ["N", 0.5, 0.0, 0.071], ["N", 0.6667, 0.3333, 0.071], ["N", 0.8333, 0.6667, 0.071], ["N", 0.8333, 0.1667, 0.071], ["Ga", 0.0, 0.5, 0.114], ["Ga", 0.1667, 0.8333, 0.114], ["Ga", 0.0, 0.0, 0.114], ["Ga", 0.1667, 0.3333, 0.114], ["Ga", 0.3333, 0.6667, 0.114], ["Ga", 0.3333, 0.1667, 0.114], ["Ga", 0.5, 0.5, 0.114], ["Ga", 0.6667, 0.8333, 0.114], ["Ga", 0.5, 0.0, 0.114], ["Ga", 0.6667, 0.3333, 0.114], ["Ga", 0.8333, 0.6667, 0.114], ["Ga", 0.8333, 0.1667, 0.114], ["N", 0.1667, 0.6667, 0.128], ["N", 0.3333, 1.0, 0.128], ["N", 0.1667, 0.1667, 0.128], ["N", 0.3333, 0.5, 0.128], ["N", 0.5, 0.8333, 0.128], ["N", 0.5, 0.3333, 0.128], ["N", 0.6667, 0.6667, 0.128], ["N", 0.8333, 1.0, 0.128], ["N", 0.6667, 0.1667, 0.128], ["N", 0.8333, 0.5, 0.128], ["N", 0.0, 0.8333, 0.128], ["N", 1.0, 0.3333, 0.128], ["Ga", 0.1667, 0.6667, 0.171], ["Ga", 0.3333, 1.0, 0.171], ["Ga", 0.1667, 0.1667, 0.171], ["Ga", 0.3333, 0.5, 0.171], ["Ga", 0.5, 0.8333, 0.171], ["Ga", 0.5, 0.3333, 0.171], ["Ga", 0.6667, 0.6667, 0.171], ["Ga", 0.8333, 1.0, 0.171], ["Ga", 0.6667, 0.1667, 0.171], ["Ga", 0.8333, 0.5, 0.171], ["Ga", 0.0, 0.8333, 0.171], ["Ga", 1.0, 0.3333, 0.171], ["N", 0.0, 0.5, 0.185], ["N", 0.1667, 0.8333, 0.185], ["N", 0.0, 0.0, 0.185], ["N", 0.1667, 0.3333, 0.185], ["N", 0.3333, 0.6667, 0.185], ["N", 0.3333, 0.1667, 0.185], ["N", 0.5, 0.5, 0.185], ["N", 0.6667, 0.8333, 0.185], ["N", 0.5, 0.0, 0.185], ["N", 0.6667, 0.3333, 0.185], ["N", 0.8333, 0.6667, 0.185], ["N", 0.8333, 0.1667, 0.185], ["Ga", 0.0, 0.5, 0.228], ["Ga", 0.1667, 0.8333, 0.228], ["Ga", 0.0, 0.0, 0.228], ["Ga", 0.1667, 0.3333, 0.228], ["Ga", 0.3333, 0.6667, 0.228], ["Ga", 0.3333, 0.1667, 0.228], ["Ga", 0.5, 0.5, 0.228], ["Ga", 0.6667, 0.8333, 0.228], ["Ga", 0.5, 0.0, 0.228], ["Ga", 0.6667, 0.3333, 0.228], ["Ga", 0.8333, 0.6667, 0.228], ["Ga", 0.8333, 0.1667, 0.228], ["N", 0.1667, 0.6667, 0.242], ["N", 0.3333, 1.0, 0.242], ["N", 0.1667, 0.1667, 0.242], ["N", 0.3333, 0.5, 0.242], ["N", 0.5, 0.8333, 0.242], ["N", 0.5, 0.3333, 0.242], ["N", 0.6667, 0.6667, 0.242], ["N", 0.8333, 1.0, 0.242], ["N", 0.6667, 0.1667, 0.242], ["N", 0.8333, 0.5, 0.242], ["N", 0.0, 0.8333, 0.242], ["N", 1.0, 0.3333, 0.242], ["H", 0.3333, 1.0, 0.2644], ["H", 0.1667, 0.1667, 0.2644], ["H", 0.3333, 0.5, 0.2644], ["H", 0.5, 0.8333, 0.2644], ["H", 0.6667, 0.6667, 0.2644], ["H", 0.6667, 0.1667, 0.2644], ["H", 0.8333, 0.5, 0.2644], ["H", 0.0, 0.8333, 0.2644], ["H", 1.0, 0.3333, 0.2644], ["O", 0.1347, 0.4855, 0.9113], ["Al", 0.4528, 0.7928, 0.7408], ["O", 0.7176, 0.1552, 0.8646], ["O", 0.6203, 0.8357, 0.6541], ["O", 0.794, 0.3334, 0.8206], ["O", 0.3064, 0.7033, 0.8629], ["Al", 0.5072, 0.6711, 0.8394], ["Al", 0.8057, 0.3775, 0.9362], ["Al", 0.7382, 0.9287, 0.7802], ["O", 0.1837, 0.498, 0.6968], ["Al", 0.5303, 0.4345, 0.7154], ["Al", 0.3181, 0.8265, 0.9477], ["Al", 0.1524, 0.5421, 0.8739], ["O", 0.1358, 0.8718, 0.7588], ["O", 0.3144, 0.8496, 0.9107], ["Al", 0.2875, 0.8415, 0.8449], ["Al", 0.7967, 0.9499, 0.8586], ["Al", 0.8147, 0.1788, 0.8238], ["O", 0.1543, 0.6944, 0.7124], ["Al", 0.2979, 0.9244, 0.7782], ["Al", 0.7651, 0.6526, 0.7321], ["Al", 0.9996, 0.2063, 0.7639], ["Al", 0.0164, 0.9381, 0.7626], ["O", 0.4051, 0.0277, 0.7011], ["O", 0.9933, 0.151, 0.705], ["Y", 0.5763, 0.143, 0.7369], ["Al", 0.4556, 0.8254, 0.8878], ["O", 0.2941, 0.6215, 0.6531], ["O", 0.8627, 0.8398, 0.8465], ["O", 0.7103, 0.0136, 0.8088], ["O", 0.1633, 0.8165, 0.963], ["O", 0.9883, 0.2609, 0.7995], ["O", 0.3671, 0.0979, 0.7883], ["O", 0.497, 0.5298, 0.8625], ["Y", 0.817, 0.3987, 0.8678], ["O", 0.6673, 0.0455, 0.7059], ["O", 0.8867, 0.5973, 0.7255], ["Al", 0.7271, 0.4224, 0.7971], ["O", 0.4911, 0.5469, 0.6575], ["Al", 0.5037, 0.5543, 0.9011], ["O", 0.3541, 0.1267, 0.9092], ["O", 0.5463, 0.2891, 0.7068], ["O", 0.0325, 0.5167, 0.7598], ["O", 0.5459, 0.3828, 0.8098], ["Al", 0.58, 0.4427, 0.847], ["Al", 0.8486, 0.3468, 0.6733], ["O", 0.7243, 0.3401, 0.7633], ["Al", 0.0138, 0.342, 0.9402], ["Al", 0.3816, 0.2901, 0.9261], ["O", 0.3177, 0.6291, 0.7556], ["Y", 0.4812, 0.5716, 0.7766], ["O", 0.1737, 0.8885, 0.8614], ["Al", 0.5092, 0.1731, 0.6748], ["O", 0.8231, 0.9959, 0.8977], ["O", 0.9575, 0.4551, 0.9593], ["Al", 0.7312, 0.5882, 0.9299], ["O", 0.203, 0.8091, 0.6557], ["O", 0.8305, 0.6073, 0.7958], ["O", 0.1772, 0.3913, 0.9595], ["O", 0.8314, 0.0679, 0.7532], ["O", 0.6158, 0.5211, 0.7497], ["Al", 0.0243, 0.84, 0.9487], ["Al", 0.3143, 0.486, 0.6753], ["O", 0.8445, 0.3342, 0.7111], ["O", 0.4618, 0.774, 0.703], ["O", 0.8955, 0.1838, 0.9599], ["O", 0.1207, 0.4192, 0.8457], ["O", 0.6541, 0.6024, 0.7006], ["Al", 0.1633, 0.5359, 0.7334], ["O", 0.6815, 0.8216, 0.9589], ["O", 0.6976, 0.7006, 0.9081], ["O", 0.3219, 0.6755, 0.9596], ["Al", 0.5535, 0.9167, 0.6797], ["Al", 0.2869, 0.5317, 0.932], ["O", 0.4326, 0.6635, 0.9095], ["Y", 0.9478, 0.7351, 0.8731], ["O", 0.129, 0.3599, 0.747], ["Al", 0.2559, 0.9585, 0.6787], ["O", 0.3409, 0.1258, 0.6571], ["Al", 0.0497, 0.7654, 0.7256], ["O", 0.7598, 0.5549, 0.8525], ["Al", 0.0901, 0.2551, 0.8312], ["Al", 0.2356, 0.2889, 0.7384], ["O", 0.8242, 0.7426, 0.6554], ["Al", 0.8078, 0.7366, 0.8131], ["Al", 0.3622, 0.2473, 0.7981], ["O", 0.1883, 0.3294, 0.6546], ["O", 0.5231, 0.024, 0.6547], ["Al", 0.5478, 0.14, 0.874], ["O", 0.4402, 0.9687, 0.8634], ["O", 0.9087, 0.8208, 0.7358], ["O", 0.3273, 0.4039, 0.9142], ["O", 0.6005, 0.7987, 0.759], ["O", 0.8165, 0.5099, 0.9128], ["O", 0.68, 0.3074, 0.6573], ["O", 0.6309, 0.687, 0.8125], ["Al", 0.6958, 0.8562, 0.9218], ["O", 0.2335, 0.2405, 0.8217], ["O", 0.0875, 0.896, 0.695], ["Al", 0.7412, 0.1083, 0.9026], ["O", 0.6098, 0.1727, 0.9116], ["O", 0.0385, 0.9901, 0.9621], ["O", 0.924, 0.1268, 0.8463], ["O", 0.5926, 0.936, 0.9135], ["O", 0.9914, 0.5088, 0.6579], ["O", 0.3675, 0.595, 0.8142], ["Al", 0.8179, 0.035, 0.7142], ["Al", 0.656, 0.7133, 0.6731], ["O", 0.0094, 0.0368, 0.654], ["O", 0.5656, 0.2985, 0.8653], ["Al", 0.0274, 0.1965, 0.669], ["O", 0.3519, 0.3912, 0.7084], ["O", 0.062, 0.8607, 0.9118], ["O", 0.7885, 0.8808, 0.6956], ["O", 0.8839, 0.2171, 0.6558], ["O", 0.2522, 0.7978, 0.8076], ["O", 0.0231, 0.5851, 0.865], ["O", 0.1024, 0.1208, 0.7565], ["O", 0.4331, 0.9291, 0.7562], ["O", 0.387, 0.2101, 0.96], ["O", 0.3597, 0.3389, 0.7661], ["Y", 0.1648, 0.559, 0.8015], ["Al", 0.871, 0.4445, 0.7407], ["O", 0.8551, 0.6843, 0.9587], ["Al", 0.9384, 0.8922, 0.6786], ["O", 0.5555, 0.4521, 0.927], ["Al", 0.2366, 0.9483, 0.8973], ["Al", 0.5012, 0.1489, 0.9421], ["O", 0.6595, 0.2986, 0.9602], ["O", 0.456, 0.9915, 0.9617], ["Al", 0.1654, 0.634, 0.6757], ["O", 0.8712, 0.2904, 0.9126], ["O", 0.879, 0.8904, 0.7888], ["O", 0.5963, 0.8259, 0.8611]]}, "structure_after_r2scan": {"lattice_angstrom": [[9.567, 5.524, 0.0], [-9.567, 5.524, 0.0], [0.0, 0.0, 45.573]], "sites_fractional": [["Ga", 0.0006, 0.5041, 0.616], ["Ga", 0.1727, 0.8303, 0.6157], ["Ga", 0.001, 0.0032, 0.614], ["Ga", 0.1718, 0.3378, 0.6136], ["Ga", 0.3308, 0.6648, 0.6146], ["Ga", 0.3311, 0.1626, 0.617], ["Ga", 0.498, 0.5064, 0.6174], ["Ga", 0.6601, 0.8376, 0.6145], ["Ga", 0.5017, 0.0025, 0.6151], ["Ga", 0.6683, 0.3343, 0.6169], ["Ga", 0.8329, 0.6785, 0.6178], ["Ga", 0.8367, 0.1727, 0.6151], ["N", 0.1641, 0.6645, 0.6003], ["N", 0.3342, 0.0003, 0.6011], ["N", 0.1696, 0.1681, 0.6011], ["N", 0.3356, 0.5014, 0.6001], ["N", 0.4937, 0.8341, 0.6004], ["N", 0.4996, 0.3357, 0.6045], ["N", 0.665, 0.6705, 0.6019], ["N", 0.8319, 0.0027, 0.6017], ["N", 0.6699, 0.1702, 0.6011], ["N", 0.8316, 0.5069, 0.6037], ["N", 0.0051, 0.8363, 0.6028], ["N", 0.0034, 0.3388, 0.6011], ["Ga", 0.1662, 0.6662, 0.5583], ["Ga", 0.3334, 0.9999, 0.5588], ["Ga", 0.1679, 0.167, 0.5585], ["Ga", 0.3342, 0.5004, 0.5582], ["Ga", 0.4986, 0.8334, 0.5583], ["Ga", 0.4998, 0.3339, 0.5601], ["Ga", 0.6662, 0.6666, 0.5592], ["Ga", 0.8327, 0.0005, 0.5587], ["Ga", 0.6671, 0.1671, 0.5587], ["Ga", 0.833, 0.5013, 0.5598], ["Ga", 0.0008, 0.833, 0.5593], ["Ga", 0.0007, 0.3346, 0.5586], ["N", 0.0, 0.5, 0.5446], ["N", 0.1667, 0.8333, 0.5446], ["N", 0.0, 0.0, 0.5446], ["N", 0.1667, 0.3333, 0.5446], ["N", 0.3333, 0.6667, 0.5446], ["N", 0.3333, 0.1667, 0.5446], ["N", 0.5, 0.5, 0.5446], ["N", 0.6667, 0.8333, 0.5446], ["N", 0.5, 0.0, 0.5446], ["N", 0.6667, 0.3333, 0.5446], ["N", 0.8333, 0.6667, 0.5446], ["N", 0.8333, 0.1667, 0.5446], ["Ga", 0.0, 0.5, 0.5017], ["Ga", 0.1667, 0.8333, 0.5017], ["Ga", 0.0, 0.0, 0.5017], ["Ga", 0.1667, 0.3333, 0.5017], ["Ga", 0.3333, 0.6667, 0.5017], ["Ga", 0.3333, 0.1667, 0.5017], ["Ga", 0.5, 0.5, 0.5017], ["Ga", 0.6667, 0.8333, 0.5017], ["Ga", 0.5, 0.0, 0.5017], ["Ga", 0.6667, 0.3333, 0.5017], ["Ga", 0.8333, 0.6667, 0.5017], ["Ga", 0.8333, 0.1667, 0.5017], ["N", 0.1667, 0.6667, 0.4876], ["N", 0.3333, 1.0, 0.4876], ["N", 0.1667, 0.1667, 0.4876], ["N", 0.3333, 0.5, 0.4876], ["N", 0.5, 0.8333, 0.4876], ["N", 0.5, 0.3333, 0.4876], ["N", 0.6667, 0.6667, 0.4876], ["N", 0.8333, 1.0, 0.4876], ["N", 0.6667, 0.1667, 0.4876], ["N", 0.8333, 0.5, 0.4876], ["N", 0.0, 0.8333, 0.4876], ["N", 1.0, 0.3333, 0.4876], ["Ga", 0.1667, 0.6667, 0.4447], ["Ga", 0.3333, 1.0, 0.4447], ["Ga", 0.1667, 0.1667, 0.4447], ["Ga", 0.3333, 0.5, 0.4447], ["Ga", 0.5, 0.8333, 0.4447], ["Ga", 0.5, 0.3333, 0.4447], ["Ga", 0.6667, 0.6667, 0.4447], ["Ga", 0.8333, 1.0, 0.4447], ["Ga", 0.6667, 0.1667, 0.4447], ["Ga", 0.8333, 0.5, 0.4447], ["Ga", 0.0, 0.8333, 0.4447], ["Ga", 1.0, 0.3333, 0.4447], ["N", 0.0, 0.5, 0.4306], ["N", 0.1667, 0.8333, 0.4306], ["N", 0.0, 0.0, 0.4306], ["N", 0.1667, 0.3333, 0.4306], ["N", 0.3333, 0.6667, 0.4306], ["N", 0.3333, 0.1667, 0.4306], ["N", 0.5, 0.5, 0.4306], ["N", 0.6667, 0.8333, 0.4306], ["N", 0.5, 0.0, 0.4306], ["N", 0.6667, 0.3333, 0.4306], ["N", 0.8333, 0.6667, 0.4306], ["N", 0.8333, 0.1667, 0.4306], ["Ga", 0.0, 0.5, 0.3877], ["Ga", 0.1667, 0.8333, 0.3877], ["Ga", 0.0, 0.0, 0.3877], ["Ga", 0.1667, 0.3333, 0.3877], ["Ga", 0.3333, 0.6667, 0.3877], ["Ga", 0.3333, 0.1667, 0.3877], ["Ga", 0.5, 0.5, 0.3877], ["Ga", 0.6667, 0.8333, 0.3877], ["Ga", 0.5, 0.0, 0.3877], ["Ga", 0.6667, 0.3333, 0.3877], ["Ga", 0.8333, 0.6667, 0.3877], ["Ga", 0.8333, 0.1667, 0.3877], ["N", 0.1667, 0.6667, 0.3737], ["N", 0.3333, 1.0, 0.3737], ["N", 0.1667, 0.1667, 0.3737], ["N", 0.3333, 0.5, 0.3737], ["N", 0.5, 0.8333, 0.3737], ["N", 0.5, 0.3333, 0.3737], ["N", 0.6667, 0.6667, 0.3737], ["N", 0.8333, 1.0, 0.3737], ["N", 0.6667, 0.1667, 0.3737], ["N", 0.8333, 0.5, 0.3737], ["N", 0.0, 0.8333, 0.3737], ["N", 1.0, 0.3333, 0.3737], ["H", 0.3333, 1.0, 0.3513], ["H", 0.1667, 0.1667, 0.3513], ["H", 0.3333, 0.5, 0.3513], ["H", 0.5, 0.8333, 0.3513], ["H", 0.6667, 0.6667, 0.3513], ["H", 0.6667, 0.1667, 0.3513], ["H", 0.8333, 0.5, 0.3513], ["H", 0.0, 0.8333, 0.3513], ["H", 1.0, 0.3333, 0.3513], ["Ga", 0.9946, 0.493, 0.9985], ["Ga", 0.1648, 0.8306, 0.0032], ["Ga", 0.9999, 0.0003, 0.9988], ["Ga", 0.1635, 0.3348, 0.9986], ["Ga", 0.3313, 0.6635, 0.0], ["Ga", 0.3318, 0.1668, 0.9991], ["Ga", 0.502, 0.4984, 0.0074], ["Ga", 0.6693, 0.835, 0.9972], ["Ga", 0.4977, 0.9976, 0.0013], ["Ga", 0.6668, 0.3262, 0.9999], ["Ga", 0.8338, 0.6661, 0.9999], ["Ga", 0.8418, 0.1649, 0.9977], ["N", 0.1629, 0.6596, 0.0142], ["N", 0.3317, 0.0018, 0.0149], ["N", 0.1686, 0.1712, 0.0129], ["N", 0.3346, 0.4992, 0.0138], ["N", 0.4994, 0.8305, 0.0133], ["N", 0.5024, 0.3311, 0.0145], ["N", 0.6681, 0.6668, 0.0138], ["N", 0.8334, 0.9967, 0.0138], ["N", 0.6694, 0.1614, 0.0134], ["N", 0.83, 0.4971, 0.0132], ["N", 0.9975, 0.8296, 0.0151], ["N", 0.0012, 0.334, 0.0149], ["Ga", 0.1653, 0.6646, 0.0569], ["Ga", 0.3333, 0.0007, 0.0573], ["Ga", 0.1665, 0.1673, 0.0561], ["Ga", 0.3312, 0.4995, 0.0575], ["Ga", 0.5007, 0.8331, 0.0564], ["Ga", 0.5005, 0.3312, 0.0577], ["Ga", 0.6691, 0.6693, 0.0573], ["Ga", 0.8336, 0.0001, 0.0562], ["Ga", 0.6681, 0.1656, 0.0564], ["Ga", 0.8335, 0.4999, 0.0564], ["Ga", 0.9994, 0.8334, 0.0572], ["Ga", 0.9997, 0.3332, 0.0567], ["N", 0.0, 0.5, 0.071], ["N", 0.1667, 0.8333, 0.071], ["N", 0.0, 0.0, 0.071], ["N", 0.1667, 0.3333, 0.071], ["N", 0.3333, 0.6667, 0.071], ["N", 0.3333, 0.1667, 0.071], ["N", 0.5, 0.5, 0.071], ["N", 0.6667, 0.8333, 0.071], ["N", 0.5, 0.0, 0.071], ["N", 0.6667, 0.3333, 0.071], ["N", 0.8333, 0.6667, 0.071], ["N", 0.8333, 0.1667, 0.071], ["Ga", 0.0, 0.5, 0.114], ["Ga", 0.1667, 0.8333, 0.114], ["Ga", 0.0, 0.0, 0.114], ["Ga", 0.1667, 0.3333, 0.114], ["Ga", 0.3333, 0.6667, 0.114], ["Ga", 0.3333, 0.1667, 0.114], ["Ga", 0.5, 0.5, 0.114], ["Ga", 0.6667, 0.8333, 0.114], ["Ga", 0.5, 0.0, 0.114], ["Ga", 0.6667, 0.3333, 0.114], ["Ga", 0.8333, 0.6667, 0.114], ["Ga", 0.8333, 0.1667, 0.114], ["N", 0.1667, 0.6667, 0.128], ["N", 0.3333, 1.0, 0.128], ["N", 0.1667, 0.1667, 0.128], ["N", 0.3333, 0.5, 0.128], ["N", 0.5, 0.8333, 0.128], ["N", 0.5, 0.3333, 0.128], ["N", 0.6667, 0.6667, 0.128], ["N", 0.8333, 1.0, 0.128], ["N", 0.6667, 0.1667, 0.128], ["N", 0.8333, 0.5, 0.128], ["N", 0.0, 0.8333, 0.128], ["N", 1.0, 0.3333, 0.128], ["Ga", 0.1667, 0.6667, 0.171], ["Ga", 0.3333, 1.0, 0.171], ["Ga", 0.1667, 0.1667, 0.171], ["Ga", 0.3333, 0.5, 0.171], ["Ga", 0.5, 0.8333, 0.171], ["Ga", 0.5, 0.3333, 0.171], ["Ga", 0.6667, 0.6667, 0.171], ["Ga", 0.8333, 1.0, 0.171], ["Ga", 0.6667, 0.1667, 0.171], ["Ga", 0.8333, 0.5, 0.171], ["Ga", 0.0, 0.8333, 0.171], ["Ga", 1.0, 0.3333, 0.171], ["N", 0.0, 0.5, 0.185], ["N", 0.1667, 0.8333, 0.185], ["N", 0.0, 0.0, 0.185], ["N", 0.1667, 0.3333, 0.185], ["N", 0.3333, 0.6667, 0.185], ["N", 0.3333, 0.1667, 0.185], ["N", 0.5, 0.5, 0.185], ["N", 0.6667, 0.8333, 0.185], ["N", 0.5, 0.0, 0.185], ["N", 0.6667, 0.3333, 0.185], ["N", 0.8333, 0.6667, 0.185], ["N", 0.8333, 0.1667, 0.185], ["Ga", 0.0, 0.5, 0.228], ["Ga", 0.1667, 0.8333, 0.228], ["Ga", 0.0, 0.0, 0.228], ["Ga", 0.1667, 0.3333, 0.228], ["Ga", 0.3333, 0.6667, 0.228], ["Ga", 0.3333, 0.1667, 0.228], ["Ga", 0.5, 0.5, 0.228], ["Ga", 0.6667, 0.8333, 0.228], ["Ga", 0.5, 0.0, 0.228], ["Ga", 0.6667, 0.3333, 0.228], ["Ga", 0.8333, 0.6667, 0.228], ["Ga", 0.8333, 0.1667, 0.228], ["N", 0.1667, 0.6667, 0.242], ["N", 0.3333, 1.0, 0.242], ["N", 0.1667, 0.1667, 0.242], ["N", 0.3333, 0.5, 0.242], ["N", 0.5, 0.8333, 0.242], ["N", 0.5, 0.3333, 0.242], ["N", 0.6667, 0.6667, 0.242], ["N", 0.8333, 1.0, 0.242], ["N", 0.6667, 0.1667, 0.242], ["N", 0.8333, 0.5, 0.242], ["N", 0.0, 0.8333, 0.242], ["N", 1.0, 0.3333, 0.242], ["H", 0.3333, 1.0, 0.2644], ["H", 0.1667, 0.1667, 0.2644], ["H", 0.3333, 0.5, 0.2644], ["H", 0.5, 0.8333, 0.2644], ["H", 0.6667, 0.6667, 0.2644], ["H", 0.6667, 0.1667, 0.2644], ["H", 0.8333, 0.5, 0.2644], ["H", 0.0, 0.8333, 0.2644], ["H", 1.0, 0.3333, 0.2644], ["O", 0.1296, 0.4755, 0.9112], ["Al", 0.4455, 0.7806, 0.7402], ["O", 0.7158, 0.1434, 0.8641], ["O", 0.615, 0.8321, 0.6536], ["O", 0.7907, 0.322, 0.8201], ["O", 0.2999, 0.6902, 0.8628], ["Al", 0.5005, 0.6571, 0.839], ["Al", 0.801, 0.3668, 0.9356], ["Al", 0.7308, 0.9211, 0.7793], ["O", 0.1796, 0.4925, 0.6966], ["Al", 0.5254, 0.4291, 0.7153], ["Al", 0.3135, 0.8188, 0.9473], ["Al", 0.1467, 0.5279, 0.8735], ["O", 0.1253, 0.8611, 0.7589], ["O", 0.309, 0.8396, 0.9103], ["Al", 0.282, 0.8285, 0.8448], ["Al", 0.792, 0.9348, 0.8587], ["Al", 0.8098, 0.1663, 0.8237], ["O", 0.1468, 0.6869, 0.7121], ["Al", 0.2872, 0.9102, 0.7778], ["Al", 0.7591, 0.6458, 0.7317], ["Al", 0.9954, 0.1977, 0.7638], ["Al", 0.0072, 0.9291, 0.7618], ["O", 0.3948, 0.0241, 0.7016], ["O", 0.986, 0.1421, 0.7046], ["Y", 0.5484, 0.1303, 0.7398], ["Al", 0.451, 0.8134, 0.8872], ["O", 0.2884, 0.617, 0.6528], ["O", 0.8563, 0.8246, 0.8459], ["O", 0.7008, 0.0057, 0.8075], ["O", 0.1594, 0.8108, 0.9626], ["O", 0.9867, 0.2516, 0.7995], ["O", 0.3723, 0.092, 0.7839], ["O", 0.4903, 0.5157, 0.8622], ["Y", 0.8114, 0.3865, 0.8672], ["O", 0.6566, 0.043, 0.7069], ["O", 0.8801, 0.5895, 0.7261], ["Al", 0.723, 0.4114, 0.797], ["O", 0.4863, 0.5445, 0.6571], ["Al", 0.4979, 0.5425, 0.9007], ["O", 0.3491, 0.1154, 0.9099], ["O", 0.544, 0.2851, 0.707], ["O", 0.0262, 0.5062, 0.7602], ["O", 0.5414, 0.3691, 0.8094], ["Al", 0.5723, 0.4269, 0.8467], ["Al", 0.8477, 0.3453, 0.6731], ["O", 0.7169, 0.3299, 0.7628], ["Al", 0.0105, 0.3333, 0.9401], ["Al", 0.3755, 0.2801, 0.9261], ["O", 0.3116, 0.6172, 0.7547], ["Y", 0.4726, 0.5625, 0.7761], ["O", 0.1703, 0.8782, 0.8612], ["Al", 0.5069, 0.1683, 0.6756], ["O", 0.818, 0.9834, 0.8975], ["O", 0.9521, 0.445, 0.9591], ["Al", 0.7269, 0.5779, 0.9294], ["O", 0.2, 0.8067, 0.6556], ["O", 0.8267, 0.5963, 0.7963], ["O", 0.1747, 0.385, 0.9595], ["O", 0.8273, 0.0609, 0.753], ["O", 0.6105, 0.516, 0.7495], ["Al", 0.0192, 0.8324, 0.948], ["Al", 0.3104, 0.4823, 0.6752], ["O", 0.8568, 0.3371, 0.7104], ["O", 0.459, 0.7657, 0.7023], ["O", 0.8953, 0.1759, 0.9602], ["O", 0.1153, 0.4021, 0.8463], ["O", 0.649, 0.5966, 0.7002], ["Al", 0.1548, 0.5243, 0.7332], ["O", 0.6764, 0.814, 0.9588], ["O", 0.6911, 0.6892, 0.9079], ["O", 0.3181, 0.6686, 0.9593], ["Al", 0.5505, 0.9125, 0.68], ["Al", 0.2824, 0.5231, 0.9317], ["O", 0.428, 0.6528, 0.9092], ["Y", 0.9437, 0.7217, 0.8721], ["O", 0.1237, 0.3501, 0.7465], ["Al", 0.2499, 0.9554, 0.6785], ["O", 0.3393, 0.123, 0.6568], ["Al", 0.0425, 0.7574, 0.7251], ["O", 0.7512, 0.5381, 0.8531], ["Al", 0.0862, 0.2397, 0.831], ["Al", 0.2309, 0.2803, 0.7379], ["O", 0.8198, 0.7421, 0.6556], ["Al", 0.8004, 0.7257, 0.812], ["Al", 0.3597, 0.236, 0.7968], ["O", 0.1848, 0.3257, 0.6543], ["O", 0.5199, 0.0206, 0.6553], ["Al", 0.5454, 0.1258, 0.8731], ["O", 0.4372, 0.9549, 0.8626], ["O", 0.9024, 0.8154, 0.734], ["O", 0.3215, 0.3936, 0.9139], ["O", 0.5934, 0.7898, 0.7586], ["O", 0.8129, 0.5001, 0.9125], ["O", 0.6778, 0.3041, 0.6574], ["O", 0.6231, 0.6723, 0.8121], ["Al", 0.6893, 0.8442, 0.9215], ["O", 0.2289, 0.2232, 0.8208], ["O", 0.0819, 0.8914, 0.6947], ["Al", 0.7374, 0.0968, 0.9024], ["O", 0.6058, 0.1609, 0.9109], ["O", 0.0334, 0.9823, 0.9615], ["O", 0.9183, 0.1085, 0.8451], ["O", 0.5873, 0.9245, 0.9129], ["O", 0.9886, 0.5067, 0.6573], ["O", 0.3592, 0.5828, 0.814], ["Al", 0.8094, 0.0344, 0.7142], ["Al", 0.65, 0.7105, 0.6734], ["O", 0.0054, 0.0335, 0.6541], ["O", 0.5554, 0.28, 0.8642], ["Al", 0.024, 0.1935, 0.669], ["O", 0.3471, 0.3846, 0.708], ["O", 0.0552, 0.8496, 0.9111], ["O", 0.7784, 0.8791, 0.6954], ["O", 0.8815, 0.2148, 0.6554], ["O", 0.2447, 0.788, 0.8076], ["O", 0.0188, 0.5716, 0.8635], ["O", 0.0973, 0.1117, 0.756], ["O", 0.4171, 0.9099, 0.7553], ["O", 0.3833, 0.2031, 0.96], ["O", 0.3559, 0.3289, 0.7653], ["Y", 0.1545, 0.5443, 0.8019], ["Al", 0.8654, 0.4355, 0.7407], ["O", 0.8505, 0.6764, 0.9583], ["Al", 0.9318, 0.8913, 0.6798], ["O", 0.5506, 0.4413, 0.9267], ["Al", 0.2306, 0.9382, 0.8972], ["Al", 0.4955, 0.1394, 0.941], ["O", 0.6549, 0.2888, 0.9596], ["O", 0.4513, 0.9834, 0.9612], ["Al", 0.1609, 0.6289, 0.6758], ["O", 0.8671, 0.2787, 0.9127], ["O", 0.8687, 0.8785, 0.7877], ["O", 0.5915, 0.8119, 0.8607]]}, "definitions": "The barrier for holes is the channel's valence edge less the insulator's, and that for electrons is the insulator's conduction edge less the channel's. By our own rule, the glass's valence edge passes over one filled level for every 20 anions, which in oxides usually puts it 0.2 to 0.7 eV under the highest, and with nitrogen can put it further. Its conduction edge passes over up to as many empty levels that are spread over fewer than ten atoms.", "run_times": ["r²SCAN and HSE06 on the channel's crystal (4 atoms): 11 s on 16 vCPUs (Intel Xeon).", "melt, quench and vibrations of the glass with PET-MAD, 6 runs (120 atoms): 1,290 to 1,602 s each on 4 vCPUs (Intel Xeon).", "r²SCAN relaxation of the glass in the DFT code, 6 runs (120 atoms): 128 to 296 s each on 16 vCPUs (AMD EPYC, Intel Xeon).", "levels of the glass in the DFT code, once with HSE06 and twice with dielectric-dependent PBE0, 6 runs (120 atoms): 147 to 430 s each on 16 vCPUs (AMD EPYC, Intel Xeon).", "melt and quench of the insulator on the channel with PET-MAD, 10 runs (302 atoms): 955 to 2,778 s each on 16 vCPUs (AMD EPYC, Intel Xeon).", "r²SCAN relaxation of the stack in the DFT code, 10 runs (392 atoms): 277 to 527 s each on 16 vCPUs (AMD EPYC, Intel Xeon)."]}